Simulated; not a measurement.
{"material": "amorphous Ti₅₁Bi₃₉Si₁₀ oxide", "family": "optical oxide films and glasses", "design": {"base": "Ti", "second": "Bi", "second_percent": 39, "third": "Si", "third_percent": 10, "fourth": null, "fourth_percent": 0}, "nominal_atomic_percent": {"Bi": 13.9, "O": 64.35, "Si": 3.57, "Ti": 18.18}, "method": "The learned potential PET-MAD-S 1.6 cooled 6 melts of about 100 atoms (starting temperature 3200 to 4100 K) at 71 to 90 K/ps, with its pressure corrected to DFT's, to 45% of their starting temperature, and then to 300 K in a few ps. r²SCAN+rVV10 then relaxed each glass's atoms and volume at 0 K. Springs kept the hot anions from pairing. So fast a quench leaves more disorder than a real glass has, and the composition may really crystallise or unmix. VASP then calculated the cells in r²SCAN+rVV10 at one k-point, without spin. A cell counts as relaxed if no force is over 0.15 eV/Å. A learned potential proposes how the ions follow a strain or a field, and directions in which it slides are pinned. That can leave one cell's modulus a fifth too high. The moduli are Voigt's averages, an upper bound. Neighbours are counted within 1.32 times the cation's usual distance to its three nearest anions, and their means are over the cations. The mean bond length averages each kind of bond's median. The formation energy is from the elements' crystals and molecules, whose runs had their own cutoff and k-meshes, with no correction. The electrons' responses are plain r²SCAN's. ε∞ and the Born charges are from our DFT code, by perturbation theory on a 3×3×3 mesh, and the ions' part of κ from its r²SCAN+rVV10 forces at one k-point. For the charges and the ions' part, our DFT code first relaxed each cell's atoms and volume again, in r²SCAN+rVV10. ε∞, the other values and any relaxed structure shown are of the cells as VASP had relaxed them. The spectrum is VASP's, of independent electrons on a 2×2×2 mesh, with the empty bands raised by HSE06's shift. Tauc's line is fitted where α is 30,000 to 200,000 per cm, and no gap is given where it ends well below the cells' lowest transitions. The index is at 633 nm, from our DFT code's ε∞, with that spectrum's dispersion.", "check_against_measurements": {"summary": "Against measurements on dense films and bulk glasses of oxides and oxynitrides, this method's mean error, and its root-mean-square error in a change, were: density 1% low and 5% (45 cases); Young's modulus 18% low and 21% (29 cases); index 1% high and 3% (34 cases); dielectric constant κ 3% low and 37% (76 cases); Tauc gap 13% low and 23% (31 cases, and 1 with no value). Over amorphous materials of all sorts, they were 1% high and 2% for 50 bond lengths, and 1% high and 13% for 53 coordination numbers. No formation energy or thermal conductivity was compared. Those cases had ε∞, the Born charges and the forces from VASP, so the index and κ with our DFT code's haven't been compared with measurements.", "properties": {"density": {"bar": "met", "least_change_taken_as_resolved": "12%"}, "Young's modulus": {"bar": "missed, with an error in a change of 21% (23% among films), against a bar of 11% and 64% for predicting no change", "least_change_taken_as_resolved": "26%"}, "refractive index": {"bar": "missed, with an error in a change of 4.1% among films, against a bar of 3.5% and 19% for predicting no change", "least_change_taken_as_resolved": "7%"}, "dielectric constant κ": {"bar": "missed, with an error in a change of 37% (45% among films), against a bar of 15% and 90% for predicting no change", "least_change_taken_as_resolved": "57%"}, "Tauc gap": {"bar": "missed, with an error in a change of 23%, against a bar of 9% and 39% for predicting no change", "least_change_taken_as_resolved": "26%"}, "mean bond length": {"bar": "missed, with an error in a change of 2.7% among films, against a bar of 2% and 22% for predicting no change", "least_change_taken_as_resolved": "4%"}, "mean coordination number": {"bar": "missed, with an error in a change of 13% (15% among films), against a bar of 10% and 69% for predicting no change", "least_change_taken_as_resolved": "17%"}}}, "density_g_per_cm3": {"mean": 5.929, "standard_error": 0.035, "cells": 6}, "youngs_modulus_gpa": {"mean": 76.617, "standard_error": 4.463, "cells": 5}, "refractive_index": {"mean": 2.31, "standard_error": 0.007, "cells": 4}, "static_dielectric_constant": {"mean": 30.091, "standard_error": 2.247, "cells": 4}, "tauc_gap_ev": {"mean": 3.811, "standard_error": 0.032, "cells": 4}, "mean_coordination": {"mean": 5.372, "standard_error": 0.043, "cells": 6}, "mean_bond_length_angstrom": {"mean": 2.066, "standard_error": 0.005, "cells": 6}, "formation_energy_ev_per_atom": {"mean": -2.588, "standard_error": 0.005, "cells": 6}, "reuss_lower_bound_on_youngs_modulus_gpa": 66.634, "neighbours": {"Bi": {"O": {"number": 5.738, "median_distance_angstrom": 2.326}}, "O": {"Bi": {"number": 1.242, "median_distance_angstrom": 2.326}, "Si": {"number": 0.219, "median_distance_angstrom": 1.631}, "Ti": {"number": 1.515, "median_distance_angstrom": 1.915}}, "Si": {"O": {"number": 4.048, "median_distance_angstrom": 1.631}}, "Ti": {"O": {"number": 5.345, "median_distance_angstrom": 1.915}}}, "spectrum": {"note": "Near and below the gap it includes the defect states that so fast a quench leaves.", "photon_energy_ev": [2.8, 3.3, 3.8, 4.3, 4.8, 5.3, 5.8, 6.3, 6.8], "epsilon_2": [0.0, 0.0, 0.018, 0.811, 2.807, 4.916, 5.899, 6.312, 6.406]}, "notes_on_the_results": {"remarks": ["Cell 6 gave no elastic constants. They came out unstable, which this method's noise can cause.", "Cell 3's response to a field is kept, but is doubtful. Our DFT code's relaxation rearranged it, moving an atom by 1.1 Å, so the ions' part of its κ is of a different structure from its other values.", "HSE06's highest filled and lowest empty levels at Γ, which may be a defect's, lie 3.80, 3.83, 3.81, 3.96 eV apart in the cells. It puts the six levels on each side of the gap 1.01 eV further apart, on average, than r²SCAN does.", "Tauc's line is fitted to the cells' mean r²SCAN spectrum of independent electrons, raised by that much, where α is 30,000 to 200,000 cm⁻¹. α first reaches 10,000 cm⁻¹ at 4.00 eV and 100,000 cm⁻¹ at 4.45 eV.", "The cells' own indices are 2.313, 2.300, 2.327, 2.298, and those cells' mean density is 5.940 g/cm³."]}, "run_times": ["r²SCAN response to a field in our DFT code, 8 runs (98 to 101 atoms): 32 to 36 s each on one H100.", "r²SCAN+rVV10 relaxation in our DFT code, 4 runs (98 to 101 atoms): 59 to 121 s each on 8 vCPUs (AMD EPYC, Intel Xeon).", "r²SCAN+rVV10 force constants in our DFT code, along moves proposed by the learned potential PET-MAD-S 1.6, 4 runs (98 to 101 atoms): 202 to 505 s each on 8 vCPUs (AMD EPYC, Intel Xeon)."]}